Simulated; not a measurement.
{"formula": "SrPdAu", "space_group": "Imma", "property": "Bader charges", "method": {"name": "r²SCAN, with Bader's analysis of the density", "program": "our DFT code", "known_error": "In our tests on over 100 crystals, our DFT code's and VASP's mean charges of an element differed by 0.01 e in the median, and by about 0.3 e at most, in perchlorates, where our DFT code's match a calculation with all the electrons."}, "notes": ["A Bader charge is not an oxidation state: in a salt it's usually smaller, and in an alloy it also counts how the atoms share the space.", "Our own script averages the atoms' charges, and gives any maximum of the density on a bond between two like atoms of a non-metal or metalloid to those atoms.", "Electrons between the atoms, as in an electride, count as an atom's unless the density has a maximum there.", "The values leave out spin–orbit coupling."], "values": {"mean_charges_e": {"Sr": 1.34, "Pd": -0.59, "Au": -0.75}, "mean_basin_volumes_Å3": {"Sr": 18.2, "Pd": 21.8, "Au": 24.1}}, "structure": {"cell": {"a": 5.639, "b": 5.708, "c": 7.968}, "sites": [["Sr", "4e", 0, 0.25, 0.6265], ["Pd", "4a", 0, 0, 0], ["Au", "4c", 0.25, 0.25, 0.25]], "relaxed_in": "r²SCAN", "starting_structure": "a calculated one from the Alexandria database"}, "ground_state": {"method": "r²SCAN", "program": "our DFT code", "energy_above_hull_meV_per_atom": 20, "magnetic_order": "none"}, "run_times": {"this_property": ["Our DFT code, r²SCAN single point with Bader charges (6 atoms, 9×9×9 k-mesh): 16 s on 4 vCPUs (AMD EPYC)."]}}